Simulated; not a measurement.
{"formula": "GdNi2O4", "space_group": "C2/c", "property": "band gap", "method": {"name": "HSE06, without phonons or spin–orbit coupling", "program": "dft", "known_error": "In our tests on 44 magnetic insulators of 3d metals, HSE06 missed the measured gap, mostly an edge of absorption, by 0.7 eV on average, and was usually too wide."}, "notes": ["HSE06's band edges were sought on its k-mesh, at points where the ground state's bands lie at or near their edges, and where its own levels pointed to a narrower gap. So a place that symmetry doesn't fix is usually taken from those bands, and is only rough.", "HSE06 with spin–orbit coupling isn't set up here for magnets.", "Coordinates of k are in the reciprocal axes of the conventional cell.", "The remaining notes are on the crystal's structure and ground state.", "r²SCAN+U can choose the wrong magnetic order, or give one to a crystal that really has none.", "With a U, an order of the d orbitals can distort a crystal far more than it really does."], "values": {"band_gap_eV": 2.32, "gap_type": "indirect", "valence_top_at": "zone-boundary point k = (0, 1, 0)", "conduction_bottom_at": "near k = (0.67, 0.39, −0.5)", "least_direct_gap_eV": 2.36, "least_direct_gap_at": "zone-boundary point k = (0, 1, 0)", "band_gap_with_spin_orbit_eV": null, "sizes_of_the_largest_moments_within_atomic_spheres_μB": {"Gd": 6.88, "Ni": 1.66}}, "structure": {"cell": {"a": 7.392, "b": 9.71, "c": 5.692, "beta": 130.28}, "sites": [["Gd", "4e", 0, 0.372, 0.25], ["Ni", "4a", 0, 0, 0], ["Ni", "4c", 0.25, 0.25, 0], ["O", "8f", 0.109, 0.1813, 0.5893], ["O", "8f", 0.2043, 0.4356, 0.7901]], "relaxed_in": "r²SCAN+U (U = 2.4 eV on Ni)", "starting_structure": "a guess, made by putting other elements into another crystal's structure, and relaxing or resizing it with learned potentials"}, "ground_state": {"method": "r²SCAN+U", "program": "dft", "energy_above_hull_meV_per_atom": 118, "band_gap_eV": 1.26, "magnetic_order": "antiferromagnetic"}, "notes_on_the_results": {"notes": ["The remaining notes are on the crystal's structure and ground state.", "The crystal's relaxation began in space group I4_1/a with 14 atoms in the primitive cell, and didn't keep that symmetry."]}, "run_times": {"this_property": ["HSE06 single point with band energies (14 atoms, 60 k-points, bands at 11 k-points, spin-polarised): 2.0 min on 16 vCPUs (AMD EPYC)."]}}